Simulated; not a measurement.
{"formula": "C6O10N10F2", "space_group": "P2_1/c", "property": "effective masses", "method": {"name": "r²SCAN+rVV10 without spin–orbit coupling or phonons, as the bare bands' conductivity masses, averaged over each edge's carriers at 300 K", "program": "The DFT code and BoltzTraP2 26.3.1", "known_error": "Our tests don't cover masses that fail their checks, or that are from a gap under 0.1 eV."}, "notes": ["Carrier masses, by BoltzTraP2 on the DFT code's bands in r²SCAN+rVV10 without spin–orbit coupling, whose gap is 2.54 eV. They are averaged over the carriers in all of a band edge's valleys at 300 K, with one relaxation time. The figures in these notes are only a guide, and aren't given as values.", "Values are capped at 50 mₑ. A heavier mass is only rough, and the interpolation's noise can make it far too light.", "The remaining notes are on the crystal's structure and ground state.", "In a crystal of molecules, the gap in r²SCAN+rVV10 was typically 35 to 45% narrower than by G₀W₀ in our tests."], "caution": "Some of these results are doubtful; see the notes after them.", "structure": {"cell": {"a": 7.106, "b": 7.616, "c": 14.173, "beta": 118.44}, "sites": [["C", "4e", 0.1989, 0.138, 0.0081], ["C", "4e", 0.2331, 0.2422, 0.6908], ["C", "4e", 0.2761, 0.2463, 0.5982], ["O", "4e", 0.0645, 0.7098, 0.7813], ["O", "4e", 0.0718, 0.5762, 0.9191], ["O", "4e", 0.3355, 0.5391, 0.269], ["O", "4e", 0.4335, 0.1915, 0.5064], ["O", "4e", 0.4395, 0.6761, 0.6585], ["N", "4e", 0.0072, 0.1691, 0.6599], ["N", "4e", 0.049, 0.0045, 0.973], ["N", "4e", 0.3003, 0.1746, 0.9537], ["N", "4e", 0.3932, 0.1119, 0.7766], ["N", "4e", 0.4189, 0.1431, 0.5955], ["F", "4e", 0.2566, 0.1048, 0.2386]], "relaxed_in": "r²SCAN+rVV10", "starting_structure": "a measured one from the Crystallography Open Database"}, "values": {"electron_mass_mₑ": null, "hole_mass_mₑ": null}, "ground_state": {"method": "r²SCAN+rVV10", "program": "dft", "energy_above_hull_meV_per_atom": 909, "magnetic_order": "none"}, "notes_on_the_results": {"notes": ["Electrons, whose edge lies at Γ: 26.8 mₑ along a, 870 along b and 2900 normal to the ab plane, with a harmonic mean of 77. Their density-of-states mass, with all bands and valleys, is 23.7 mₑ. Two bands meet at the edge.", "Holes, whose edge lies at Γ: 34.5 mₑ at 29° from the normal to the bc plane, 69 along b and 430 at 29° from c, with a harmonic mean of 65. Their density-of-states mass, with all bands and valleys, is 18.4 mₑ. At the edge's own wavevector, the next band lies 0.06 eV lower. Among the states within 0.1 eV of the edge, that vertical distance falls to zero.", "These masses aren't settled, since they fail our usual checks: the holes' interpolated slopes are too far from the calculated ones."]}, "run_times": {"this_property": ["r²SCAN+rVV10 single point with band energies, 4 runs (56 atoms, 18 k-points): from 31 s (bands at 30 k-points) to 3.8 min (bands at 320 k-points) on 16 vCPUs, summing to 8.5 min.", "BoltzTraP2, band interpolation and Boltzmann transport (56 atoms, 4 bands, 39 irreducible k-points): 2 s on 4 vCPUs (Intel Xeon).", "Together these used 2.3 vCPU-hours."]}}